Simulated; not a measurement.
{"property": "how strain changes a hop's barrier", "host": "wurtzite GaN", "formula": "GaN", "defect": "Y on a site of Ga paired with a vacancy of Ga", "symbol": "Y_Ga–v_Ga", "method": "Plane-wave PAW DFT, in a supercell of 156 sites with one k-point away from Γ, Gaussian smearing of 0.01 eV and no symmetry, at 0 K and without vibrations, dispersion or spin–orbit coupling. The starts are the lowest form and the highest saddle of the lowest path for long-range travel that a search with elastic bands had found in r²SCAN, without strain and with an older build. That path keeps the vacancy within 4.5 Å of the guest. r²SCAN relaxed the atoms to 0.005 eV/Å without strain, and to 0.01 at each strain of the series. The saddle, to twice those forces, came from a minimum-mode search that tested its curvature and order once but not its ends, and was mostly followed by relaxations across that mode and our own Newton steps along it. HSE06 and PBEsol each moved the atoms again, without strain. Each method has its own lattice and elastic constants, and its cutoff's middle is 570 eV in r²SCAN, 510 eV in HSE06 and 510 eV in PBEsol. Each relaxed cell was searched for lower electronic states. A strained one starts from the unstrained structure and magnetic order, so another form may come lower under strain. Dipoles come from the stress less the perfect supercell's, averaged over the defect's own symmetry. Charged formation energies have Kumagai and Oba's correction, with r²SCAN's static permittivity and its slope in the strain. Their dipoles take the band edge's own slope, in place of the program's estimated offset. A barrier is a plain difference of energies.", "known_error": "This kind missed its check against measurements. The main methods missed five measured migration volumes, all small, by 93% of their mean size on average. Only one was in a host with a gap, germanium, where r²SCAN has the right sign but over twice the size. No saddle's anisotropy was checked. A migration volume can depend on the supercell's size, mostly in oxides and Ge. In r²SCAN a larger supercell changed 13 of 77 migration volumes by over 10% and 0.5 Å³, with a median of 19% among those. Ten of them were among the 32 in oxides, and two among the five in Ge.", "definitions": "Strain and stress are positive in tension. The conventional cell's a lies along x and its b in the plane of x and y, and tensors are listed as xx, yy, zz, yz, xz and xy. The elastic dipole is minus the formation energy's slope in the strain, with the atoms' chemical potentials fixed. The relaxation volume is that energy's slope in the pressure, where 1 Å³ is 6.24 meV/GPa. It's the crystal's change of volume at a fixed number of sites. An atom's listed neighbours are only its nearest, and may leave out bonds that are over about a tenth longer. So these volumes and the series leave out the new site that a vacancy's atom may take elsewhere, which its formation volume and enthalpy would include. A charged defect's values depend on where its electrons go, and have the Fermi level tied to the valence band's top unless they name the conduction band. Where a strain splits either edge, dipoles and slopes take its mean. The barrier is the saddle's energy over the lowest form's, which needn't lie beside it, and leaves out the defect's formation. The migration dipole is the saddle's less the mean over the lowest form's orientations, and a positive migration volume means that pressure raises the barrier. Under biaxial strain the crystal is a film on the named plane with a free face, and under uniaxial stress a bar along the named direction with free sides, both by linear elasticity. Slopes are for the printed orientation under each equivalent plane or direction. The series takes at each sign the one that lowers the energy most, as if the defect could turn, and does so for the form and the saddle separately, so it gives the easiest copy of this hop, which needn't be enough for long-range travel. The barrier's slopes hold only while a strain splits the lowest form's orientations by less than kT.", "notes": ["Another saddle on the path lay within 0.15 eV of this one, and could become the highest under strain.", "Another form lay within 0.15 eV of the lowest, and could fall below it under strain.", "Another path's top lay within 0.15 eV of this saddle, and could come lower under strain.", "This charge needn't be the stable one at a given Fermi level.", "Without strain, one such path runs only within one plane, or any equivalent one, and the search found none as low that spreads further."], "host_crystal": {"space_group": "P6_3mc", "a_b_c_Å": {"r²SCAN": [3.184, 3.184, 5.184], "HSE06": [3.185, 3.185, 5.178], "PBEsol": [3.183, 3.183, 5.185]}, "volume_per_atom_Å3": {"r²SCAN": 11.38, "HSE06": 11.37, "PBEsol": 11.37}, "bulk_modulus_GPa": {"r²SCAN": 196, "HSE06": 199, "PBEsol": 189}, "elastic_constants_in_r²SCAN_GPa": {"C11": 362, "C12": 133, "C13": 94, "C33": 400, "C44": 98, "C66": 115}, "band_gap_eV": {"r²SCAN": 2.37, "HSE06": 3.22, "PBEsol": 1.89}, "gap_under_pressure_meV_per_GPa": {"r²SCAN": 35.7, "HSE06": 38.6, "PBEsol": 34.9}}, "lowest_form": {"charge": -3, "net_spin_μB": 0, "structure_in_r²SCAN": {"point_group_within_0.1_Å": "m", "in_words": "One Y lies between the sites, with 1 N at 2.02 Å, 4 N at 2.39 to 2.41 Å and 2 Ga at 2.70 to 2.84 Å. A site of Ga, which in the perfect crystal has 4 neighbours at a mean 1.95 Å, is empty, with 4 N at 2.07 to 2.21 Å from its middle. A site of Ga, which in the perfect crystal has 4 neighbours at a mean 1.95 Å, is empty, with 4 N at 2.06 to 2.23 Å from its middle. The host's other largest moves are N by 0.43 Å.", "nearest_atoms_Å": ["Y 0.01 0.25 0.19", "N -0.02 -1.39 -0.99", "N 3.28 -1.09 -0.76", "N -3.29 -1.10 -0.77", "N -1.51 -0.12 2.00", "N 1.50 -0.13 2.01", "N 1.50 1.89 -0.75", "N -1.49 1.89 -0.75", "Ga 0.00 2.92 -0.14", "Ga -0.01 -1.11 2.68"]}, "Bader_charges_and_volumes_in_r²SCAN": "Y +2.03 e and 12.9 Å³; the perfect host's Ga +1.67 e and 9.2 Å³; the perfect host's N -1.67 e and 13.6 Å³", "elastic_dipole_eV": {"r²SCAN": [0.5, 19.6, 23.3, 0.1, 0.0, 0.0], "HSE06": [1.9, 21.2, 23.9, 0.1, 0.0, 0.0], "PBEsol": [-0.4, 17.5, 21.4, 0.1, 0.0, 0.0]}, "relaxation_volume_Å3": {"r²SCAN": 11.8, "HSE06": 12.7, "PBEsol": 10.9}, "relaxation_volume_with_the_Fermi_level_at_the_conduction_band_Å3": {"r²SCAN": -5.4, "HSE06": -5.9, "PBEsol": -5.9}}, "saddle": {"charge": -3, "net_spin_μB": 0, "structure_in_r²SCAN": {"point_group_within_0.1_Å": "1", "in_words": "One Y has 4 N at 2.11 to 2.24 Å, and lies 0.15 Å from a site of Ga, which in the perfect crystal has 4 neighbours at a mean 1.95 Å. One Ga lies between the sites, with 2 N at 1.76 to 1.85 Å. A site of Ga, which in the perfect crystal has 4 neighbours at a mean 1.95 Å, is empty, with 4 N at 1.94 to 2.14 Å from its middle. A site of Ga, which in the perfect crystal has 4 neighbours at a mean 1.95 Å, is empty, with 4 N at 1.98 to 2.20 Å from its middle. The host's other largest moves are N by 0.32 Å.", "nearest_atoms_Å": ["Y -2.28 -0.66 1.07", "Ga 0.77 0.19 -0.66", "N 0.73 1.32 0.69", "N 0.79 -0.88 -2.17", "N -0.65 -1.70 0.21", "N -0.87 2.07 -2.15", "N 2.42 2.05 -2.13", "N 2.45 -1.59 0.33", "N 0.72 -0.69 3.23", "N -2.44 1.41 0.37", "N -2.43 -0.69 3.27", "N -4.16 -1.68 0.39"]}, "Bader_charges_and_volumes_in_r²SCAN": "Y +1.98 e and 13.4 Å³; Ga +1.59 e and 10.9 Å³", "elastic_dipole_eV": {"r²SCAN": [17.7, 17.0, 23.3, 6.8, -1.6, -0.9], "HSE06": [19.7, 18.9, 24.1, 6.9, -1.5, -0.9], "PBEsol": [15.7, 14.8, 21.4, 6.6, -1.5, -0.8]}, "relaxation_volume_Å3": {"r²SCAN": 15.8, "HSE06": 16.9, "PBEsol": 14.7}, "relaxation_volume_with_the_Fermi_level_at_the_conduction_band_Å3": {"r²SCAN": -1.4, "HSE06": -1.7, "PBEsol": -2.1}}, "hop": {"largest_moves_between_its_ends": "Ga by (0.1, -1.8, 2.5) Å", "barrier_eV": {"r²SCAN": 2.51, "HSE06": 2.52, "PBEsol": 2.38}, "migration_dipole_eV": {"r²SCAN": [7.7, 7.0, 0.1, 6.8, -1.6, -0.9], "HSE06": [8.3, 7.4, 0.3, 6.9, -1.5, -0.9], "PBEsol": [7.2, 6.4, 0.1, 6.6, -1.5, -0.8]}, "migration_volume_Å3": {"r²SCAN": 4.0, "HSE06": 4.3, "PBEsol": 3.9}, "slopes_of_the_barrier": {"meV_per_%_of_biaxial_strain": {"(0 0 1)": {"r²SCAN": -147, "HSE06": -155, "PBEsol": -135}}, "meV_per_%_of_strain_under_uniaxial_stress": {"[1 0 0]": {"r²SCAN": -54, "HSE06": -58, "PBEsol": -51}, "[1 1 0]": {"r²SCAN": -37, "HSE06": -40, "PBEsol": -33}, "[0 1 0]": {"r²SCAN": -58, "HSE06": -60, "PBEsol": -52}}}, "classical_rates_with_an_assumed_prefactor_of_1e13_per_s": {"at_400_°C": {"log10_of_hops_per_s": {"r²SCAN": -5.8, "HSE06": -5.9, "PBEsol": -4.8}, "factor_at_1_GPa_of_pressure": {"r²SCAN": 0.65, "HSE06": 0.63, "PBEsol": 0.66}, "range_of_the_methods_in_decades": 1.1}, "at_1000_°C": {"log10_of_hops_per_s": {"r²SCAN": 3.1, "HSE06": 3.0, "PBEsol": 3.6}, "factor_at_1_GPa_of_pressure": {"r²SCAN": 0.79, "HSE06": 0.78, "PBEsol": 0.8}, "range_of_the_methods_in_decades": 0.6}}}, "agreement_of_the_methods": "Each of the defect's volumes and slopes has 3 methods. Of the 9 that aren't close to zero, they agree on every sign, and their range is a median 13% of the largest size.", "series_in_r²SCAN": {"hydrostatic_pressure": {"volume_change_%": [-1.5, 0.0, 1.5], "pressure_GPa": [3.05, 0.0, -2.84], "lowest_form": {"mean_distance_from_Y_to_its_1_nearest_N_Å": [2.01, 2.017, 2.024], "mean_distance_from_an_empty_site_of_Ga_to_its_neighbours_Å": [2.108, 2.127, 2.146]}, "saddle": {"mean_distance_from_Y_to_its_4_nearest_N_Å": [2.179, 2.187, 2.195], "mean_distance_from_an_empty_site_of_Ga_to_its_neighbours_less_any_that_has_left_its_site_Å": [2.039, 2.063, 2.087]}, "barrier_eV": [2.578, 2.507, 2.43]}, "biaxial_strain_on_(0 0 1)": {"strain_%": [-2.0, -1.0, 0.0, 1.0, 2.0], "stress_GPa": [-9.67, -4.67, 0.0, 4.32, 8.31], "volume_change_per_unit_strain": 1.53, "lowest_form": {"mean_distance_from_Y_to_its_1_nearest_N_Å": [2.005, 2.011, 2.017, 2.023, 2.031], "mean_distance_from_an_empty_site_of_Ga_to_its_neighbours_Å": [2.087, 2.107, 2.127, 2.147, 2.168]}, "saddle": {"mean_distance_from_Y_to_its_4_nearest_N_Å": [2.177, 2.181, 2.187, 2.194, 2.202], "mean_distance_from_an_empty_site_of_Ga_to_its_neighbours_less_any_that_has_left_its_site_Å": [2.014, 2.037, 2.063, 2.091, 2.12]}, "barrier_eV": [2.751, 2.642, 2.507, 2.349, 2.17]}, "uniaxial_stress_along_[1 0 0]_unless_another_is_named": {"strain_%": [-1.0, 0.0, 1.0], "stress_GPa": [-3.1, 0.0, 2.98], "volume_change_per_unit_strain": 0.52, "lowest_form": {"direction": ["[1 0 0]", null, "[1 1 0]"], "mean_distance_from_Y_to_its_1_nearest_N_Å": [2.018, 2.017, 2.021], "mean_distance_from_an_empty_site_of_Ga_to_its_neighbours_Å": [2.119, 2.127, 2.134]}, "saddle": {"direction": ["[1 1 0]", null, "[0 1 0]"], "mean_distance_from_Y_to_its_4_nearest_N_Å": [2.185, 2.187, 2.191], "mean_distance_from_an_empty_site_of_Ga_to_its_neighbours_less_any_that_has_left_its_site_Å": [2.054, 2.063, 2.073]}, "barrier_eV": [2.663, 2.507, 2.508]}}, "run_times": ["r²SCAN relaxation and search for lower states of the perfect supercell, in the DFT code (156 atoms): 181 s on 8 vCPUs (AMD EPYC).", "r²SCAN relaxation and search for lower states, in the DFT code (155 atoms): 287 s on 8 vCPUs (AMD EPYC).", "r²SCAN relaxations and searches for lower states under strain of the perfect supercell, in the DFT code, 5 runs (156 atoms): 207 to 513 s each on 8 vCPUs (AMD EPYC).", "r²SCAN relaxations and searches for lower states under strain, in the DFT code (155 atoms): 1,730 s on 8 vCPUs (AMD EPYC).", "r²SCAN saddle search and search for lower states, in the DFT code (155 atoms): 890 s on 8 vCPUs (AMD EPYC).", "r²SCAN saddle searches and searches for lower states under strain, in the DFT code (155 atoms): 1,969 s on 8 vCPUs (AMD EPYC).", "HSE06 relaxation and search for lower states of the perfect supercell, in the DFT code (156 atoms): 30 s on one H200.", "HSE06 relaxation and search for lower states, in the DFT code (155 atoms): 33 s on one H200.", "HSE06 saddle search and search for lower states, in the DFT code (155 atoms): 29 s on one H200.", "PBEsol relaxation and search for lower states of the perfect supercell, in the DFT code (156 atoms): 77 s on 8 vCPUs (AMD EPYC).", "PBEsol relaxation and search for lower states, in the DFT code (155 atoms): 141 s on 8 vCPUs (AMD EPYC).", "PBEsol saddle search and search for lower states, in the DFT code (155 atoms): 165 s on 8 vCPUs (AMD EPYC)."]}